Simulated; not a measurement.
{"formula": "SrCu3Ru4O12", "space_group": "Im-3", "property": "orbital make-up of the electronic states", "method": {"name": "r²SCAN, with Löwdin's projections of the states", "program": "our DFT code", "known_error": "In our tests on 61 crystals, our DFT code and VASP agreed within 0.05 eV on a centre and 1 point on a share nine times in ten, but another choice of orbitals often changes a share by 10 to 60% of itself, and typically moves a centre by 0.1 eV, or by 0.3 for an early metal's d and 0.7 for a metal's p."}, "notes": ["Our DFT code projects the states on free atoms' orbitals, made orthogonal by Löwdin's method, and our own script averages over energy, so counts and shares are approximate.", "A shell's centre is the mean energy of the middle 80% of its filled states, over all its element's atoms, and its marks are the means around their 10% and 90% points. Its count includes its share of the bonds, so a formally empty shell has one too.", "What a shell has below the lowest energy that is counted, as in the 2s bands of N, O and F, is left out, so its count can be short.", "Energies are from the Fermi level, and states are counted down to −12 eV. A shell may have gaps between its marks, so its centre is a mean and needn't be a level. Weight in a distant band can pull a mark far out, and the centre too.", "Densities of states are of both spins, and are converged to about 5%, except beside narrow peaks and in dips. Those at the Fermi level are averaged over about 0.1 eV, so beside a steep edge they take in its tail.", "The rest of the states lies in shells that aren't named, such as most elements' outer s, or in no orbital, as between the atoms. Most metals' empty p shells aren't projected on, so their neighbours' counts and shares take in part of that weight.", "The empty d shell of Sr is projected on for the shares, and not for the counts.", "The d shell of Sr is wide enough to take in part of the neighbours' states, so its weight at the Fermi level can be too high.", "The remaining notes are on the crystal's structure and ground state.", "Without a U, r²SCAN can turn an insulating oxide or halide with moments into a metal.", "r²SCAN can give a metal moments that are too large, or that the real one lacks, and can choose the wrong order."], "caution": "The crystal's structure or ground state is in some doubt; see the notes after the results.", "structure": {"cell": {"a": 7.443}, "sites": [["Sr", "2a", 0, 0, 0], ["Cu", "6b", 0, 0.5, 0.5], ["Ru", "8c", 0.25, 0.25, 0.25], ["O", "24g", 0, 0.1751, 0.3113]], "relaxed_in": "r²SCAN", "starting_structure": "a calculated one from the Materials Project"}, "values": {"filled_shells": {"Cu 3d": {"electrons_per_atom": 9.2, "centre_eV": -3.23, "lower_mark_eV": -6.1, "upper_mark_eV": -2.0}, "Ru 4d": {"electrons_per_atom": 6.0, "centre_eV": -3.76, "lower_mark_eV": -7.6, "upper_mark_eV": -0.6}, "O 2p": {"electrons_per_atom": 4.9, "centre_eV": -5.03, "lower_mark_eV": -7.5, "upper_mark_eV": -1.9}}, "states_at_the_fermi_level_per_eV_per_atom": 0.31, "mean_states_per_eV_per_atom_in_ranges_from_the_fermi_level": {"−1.5 to 0 eV": 0.4, "−0.3 to 0 eV": 0.27, "0 to 0.3 eV": 0.38, "0 to 1.5 eV": 0.37}, "shares_at_the_fermi_level_percent": {"Ru 4d": 65, "O 2p": 27, "Cu 3d": 4, "Sr 4d": 1, "the rest": 4}, "states_at_the_fermi_level_per_eV_per_atom_of_its_element": {"Sr 4d": 0.042, "Cu 3d": 0.075, "Ru 4d": 1.01, "O 2p": 0.14}}, "ground_state": {"method": "r²SCAN", "program": "our DFT code", "energy_above_hull_meV_per_atom": 0, "magnetic_order": "ferrimagnetic"}, "notes_on_the_results": {"notes": ["Within 1.5 eV of the Fermi level the density of states, per eV and atom and averaged over about 0.1 eV, is highest (0.90) at +0.40 eV. It stays above half of that from +0.23 to +0.83 eV. Within 1.5 eV of the Fermi level it is lowest (0.017) at +1.20 eV.", "The remaining notes are on the crystal's structure and ground state.", "The ground state leaves out spin–orbit coupling, which is strong on Ru, and can change or remove the moments, and with them the order and any gap."]}, "run_times": {"this_property": ["Our DFT code, r²SCAN single point with density of states, 2 runs (20 atoms, 7×7×7 k-mesh, 13×13×13 k-mesh for the density of states, spin-polarised): 51 to 94 s each on 16 vCPUs.", "Of these, the runs added for the analysis of the shells (methods run: r²SCAN) used 14 vCPU-minutes.", "Of these, the runs added for the analysis of the Fermi level (methods run: r²SCAN) used 25 vCPU-minutes.", "A calculation may also rest on runs that weren't added for it."]}}